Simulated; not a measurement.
{"material": "amorphous Ta₂O₅", "defect": "electrons trapped by the film itself, singly and as a closed-shell pair", "method": "These results are calculated by density functional theory, in the hybrid HSE06 unless a key names another functional. The film is modelled by 6 periodic cells, with no surface, which were chosen from 8 for a low energy and a wide gap. First the learned potential PET-MAD-S 1.6 quenched them from the melt at about 70 K/ps, with springs to keep hot anions from pairing. r²SCAN then aged each by keeping whichever of over 100 local disturbances lowered it, and r²SCAN+rVV10 relaxed it to zero stress. Plain r²SCAN then relaxed its atoms once more. Each site is one cell, with the deepest trap that was found in it at each charge. A pair can lie elsewhere than a single carrier, or switch several bonds, so U needn't be one trap's. Our plane-wave PAW DFT code relaxed each charge at fixed volume and spin, first in r²SCAN (500 eV) from distorted starts and from the neighbouring charges' structures, and then in HSE06 (450 eV) from the best of those, at Γ. Spin–orbit coupling and zero-point motion are left out. Charged cells have Kumagai and Oba's correction, and vertical levels that of Gake et al., both in our own code, with the film's dielectric constants from perturbation theory in r²SCAN, at Γ in one to three of its cells. A carrier that is trapped away from the defect gets a point charge of its own, even in a neutral cell. With a distant carrier the correction is rough, and can be off by more than the error stated below.", "known_error": "In our tests, mostly on vacancies, H and main-group guests in oxides and nitrides, a site's thermodynamic level in HSE06 moved by 0.05 eV in VASP at the same structures (root mean square), by 0.2 in a cell four times as large, and by 0.2 with 60% more starts, which moved a mean of six sites by 0.1. Most hardly moved, and a few by 1 eV or more. Those starts moved HSE06's vertical levels by 0.4 eV, and formation energies in both HSE06 and r²SCAN by 0.2, apart from two sites in Si₃N₄. Where we compared them, HSE06's gaps of such cells lay from about 1.5 eV under measured ones (SiO₂ and AlN) to about 1 over (Nb₂O₅), so whether a level near an edge is in a real film's gap isn't settled.", "check_against_measurements": "In HSE06, eleven vertical levels in amorphous oxides were 0.9 eV from measured absorption, photoemission and detrapping energies (root mean square), which misses our bar of 0.6, though an absorption also has the attraction that these leave out. The error in a change was 1.2 eV, against 2.1 for predicting none. HSE06's thermodynamic levels in two silicate glasses failed against redox potentials in melts: under 80% of pairs were in order, and changes were worse than predicting none. A melt compensates each charge and these cells don't, and the errors follow the defect's charge, by about 1 eV for each unit.", "definitions": "A level is the Fermi level at which two relaxed charges are equal in energy, whatever barrier lies between them. A vertical level keeps the atoms of its first charge, and has no attraction between electron and hole. Each method's edges are its own highest filled and lowest empty levels of the same cell with nothing added. They can be tail states, and they and the film's own traps can lie on the miscoordinated atoms that a fast quench leaves. U is the level at which a charge gains an electron less that at which it loses one. A carrier counts as spread if under about half of it lies in a sphere of 15 atoms' volume. So small a cell can't hold a shallow, hydrogen-like state. A state with no unpaired electron is spin-restricted. Each method has its own state of each charge, which is the lowest that it found, except that one with a spread carrier has to be 0.7 eV lower to count. Charges that weren't tried can be lower, as the film itself can trap further carriers. A bond is any contact within 0.45 Å of the covalent radii's sum that no third atom bridges at over 80°. But two cations, or two anions, that have two N or O neighbours in common count as bonded only if they share a filled orbital near the gap. An atom's spin or share is that in its Voronoi cell. Where a state lists contacts between the film's cations, two that have an N or O neighbour in common appear only if they share a filled orbital near the gap. A real bond can be missing from that list.", "charges_tried": ["0", "−1", "−2"], "site": "1 of 6", "the_host_cells_atoms_by_number_of_bonds_in_r2scan": {"O": {"2": 53, "3": 22}, "Ta": {"5": 9, "6": 20, "7": 1}}, "structure_before_relaxing_made_from_the_r2scan_host": {"lattice_angstrom": [[11.413, -0.349, -0.217], [-0.349, 11.32, 0.13], [-0.217, 0.13, 11.125]], "positions_angstrom": {"O1": [8.39, 8.03, 9.64], "O2": [5.21, 3.06, 1.51], "O3": [7.69, 10.3, 8.72], "O4": [4.25, 1.83, 8.13], "O5": [6.27, 1.08, 4.28], "O6": [5.85, 6.81, 9.1], "O7": [4.13, 5.44, 6.31], "O8": [10.69, 1.02, 4.06], "O9": [8.63, 0.53, 6.04], "O10": [5.92, 9.08, 10.5], "O11": [3.2, 9.25, 10.87], "O12": [-0.06, 3.34, 7.17], "O13": [9.57, 10.36, 0.02], "O14": [6.86, 10.73, 1.04], "O15": [0.57, 10.47, 2.25], "O16": [1.5, 1.7, 1.94], "O17": [8.65, 8.27, 1.44], "O18": [6.28, 3.87, 9.94], "O19": [6.14, 5.51, 0.68], "O20": [3.11, 7.39, 8.04], "O21": [9.28, 5.94, 2.8], "O22": [1.87, -0.03, 10.65], "O23": [9.98, 3.54, 9.46], "O24": [7.25, 4.32, 3.04], "O25": [9.88, 3.52, 2.8], "O26": [8.43, 2.85, 4.96], "O27": [3.79, 1.83, 3.54], "O28": [4.26, 0.06, 5.82], "O29": [0.79, 9.4, 8.11], "O30": [2.76, 4.32, 2.14], "O31": [4.85, 0.27, 10.2], "O32": [7.99, 2.65, 7.74], "O33": [5.07, 8.6, 1.82], "O34": [8.62, 4.3, 0.26], "O35": [10.56, 4.83, 5.13], "O36": [10.38, 7.06, 7.51], "O37": [-0.1, 9.56, 10.89], "O38": [4.64, -0.11, 1.82], "O39": [7.36, 7.9, 7.12], "O40": [9.51, 7.58, 5.26], "O41": [2.03, 5.76, 4.74], "O42": [10.84, 8.05, 3.03], "O43": [1.51, 5.67, 7.2], "O44": [3.31, 2.27, -0.01], "O45": [3.38, 6.04, 10.67], "O46": [-0.06, 10.22, 5.11], "O47": [5.37, 9.81, 4.08], "O48": [7.79, 2.05, 1.37], "O49": [1.08, 4.5, 9.56], "O50": [0.58, 5.94, 2.25], "O51": [5.66, 3.14, 6.14], "O52": [4.26, 6.37, 3.05], "O53": [8.23, 5.36, 8.29], "O54": [10.3, 0.76, 1.53], "O55": [6.51, 0.71, 7.27], "O56": [1.75, 1.97, 8.68], "O57": [1.31, 8.18, 5.63], "O58": [0.87, 3.44, 4.14], "O59": [4.16, 7.89, 5.22], "O60": [0.0, 1.75, 10.65], "O61": [-0.08, 3.71, 1.16], "O62": [7.08, 7.5, 3.71], "O63": [2.76, 10.75, 8.67], "O64": [1.24, 7.51, 9.92], "O65": [10.34, 6.47, 0.13], "O66": [8.16, 1.45, 9.95], "O67": [2.15, 7.98, 2.87], "O68": [8.76, 9.84, 3.85], "O69": [7.89, 5.47, 5.55], "O70": [9.85, 9.88, 6.76], "O71": [5.2, 9.53, 7.87], "O72": [10.32, 0.97, 8.2], "O73": [2.59, 10.44, 4.03], "O74": [3.85, 4.58, 8.75], "O75": [2.52, 3.27, 6.22], "Ta76": [1.1, 9.34, 3.69], "Ta77": [3.37, 2.61, 1.91], "Ta78": [4.61, 0.02, 3.74], "Ta79": [1.64, 9.44, 9.86], "Ta80": [-0.04, 2.52, 2.77], "Ta81": [3.16, 1.22, 9.7], "Ta82": [8.88, 4.51, 4.22], "Ta83": [5.29, 7.96, 3.55], "Ta84": [5.01, 10.03, 0.52], "Ta85": [5.13, 5.49, 10.12], "Ta86": [-0.27, 8.85, 6.7], "Ta87": [9.63, 10.88, 5.09], "Ta88": [9.72, 8.22, -0.1], "Ta89": [4.08, 3.7, 7.03], "Ta90": [6.92, 3.82, 1.33], "Ta91": [2.92, 6.97, 6.23], "Ta92": [0.11, 2.85, 9.08], "Ta93": [0.8, 4.33, 5.88], "Ta94": [10.36, 4.92, 1.32], "Ta95": [4.39, 11.24, 7.65], "Ta96": [8.16, 3.8, 9.28], "Ta97": [2.38, 6.06, 2.94], "Ta98": [8.63, 6.63, 6.84], "Ta99": [8.56, 0.57, 0.56], "Ta100": [8.53, 0.69, 8.09], "Ta101": [6.61, 8.67, 8.83], "Ta102": [0.32, 0.05, 0.55], "Ta103": [9.0, 7.9, 3.32], "Ta104": [2.12, 6.02, 9.21], "Ta105": [7.01, 1.89, 5.72]}}, "gap_in_hse06_ev": 4.85, "gap_in_r2scan_ev": 3.75, "levels": [{"charges": "0/−1", "above_valence_edge_in_hse06_ev": 4.47, "below_conduction_edge_in_hse06_ev": 0.38, "above_valence_edge_in_r2scan_ev": 3.64}, {"charges": "−1/−2", "above_valence_edge_in_hse06_ev": 4.51, "below_conduction_edge_in_hse06_ev": 0.34, "above_valence_edge_in_r2scan_ev": 3.75}, {"charges": "0/−2", "above_valence_edge_in_hse06_ev": 4.49, "below_conduction_edge_in_hse06_ev": 0.36, "above_valence_edge_in_r2scan_ev": 3.7}], "vertical_levels": [{"from_charge": "−1", "to_charge": "0", "above_valence_edge_in_hse06_ev": 3.43, "below_conduction_edge_in_hse06_ev": 1.42}, {"from_charge": "−2", "to_charge": "−1", "above_valence_edge_in_hse06_ev": 3.51, "below_conduction_edge_in_hse06_ev": 1.34}], "u_by_charge_in_hse06_ev": {"−1": 0.04}, "states_in_hse06": [{"charge": "0", "unpaired_electrons": 0, "lowest_of_the_charges_tried_at_fermi_levels": "below 4.47 eV", "unpaired_electrons_tried_in_either_method": [0], "starts": {"HSE06": 1, "r²SCAN": 2}, "largest_force_ev_per_angstrom": 0.027}, {"charge": "−1", "unpaired_electrons": 1, "carriers": "bound", "lowest_of_the_charges_tried_at_fermi_levels": "above 4.47 eV and below 4.51 eV", "correction_included_in_hse06_ev": 0.06, "atoms_with_most_spin": [{"atom": "Ta103", "spin": 0.36, "bonds": "O at 1.88, O at 2.00, O at 2.01, O at 2.05, O at 2.06, O at 2.08 Å"}, {"atom": "Ta82", "spin": 0.22, "bonds": "O at 1.93, O at 1.93, O at 1.94, O at 2.02, O at 2.03, O at 2.04 Å"}], "other_minima": [{"uncorrected_energy_over_this_in_hse06_ev": 0.2, "unpaired_electrons": 1}, {"uncorrected_energy_over_this_in_hse06_ev": 0.33, "unpaired_electrons": 1}], "unpaired_electrons_tried_in_either_method": [1], "starts": {"HSE06": 6, "r²SCAN": 8}, "largest_force_ev_per_angstrom": 0.019, "relaxed_positions_of_atoms_that_moved_over_0.15_angstrom": {"O21": [9.34, 5.9, 2.64], "O42": [10.88, 7.98, 3.17], "Ta82": [8.91, 4.65, 4.16]}}, {"charge": "−2", "unpaired_electrons": 0, "carriers": "bound", "lowest_of_the_charges_tried_at_fermi_levels": "above 4.51 eV", "correction_included_in_hse06_ev": 0.24, "shortest_new_or_shortened_unbridged_contacts_between_the_films_cations": ["Ta81–Ta95 at 2.66 Å"], "trapped_pairs": [{"what": "a pair of electrons", "mainly_on": [{"atom": "Ta81", "share": 0.28, "bonds": "O at 1.89, O at 1.98, O at 2.04, O at 2.06, O at 2.12, O at 2.12, Ta at 2.65 Å"}, {"atom": "Ta95", "share": 0.26, "bonds": "O at 1.83, O at 1.98, O at 2.02, O at 2.03, O at 2.11, O at 2.53, Ta at 2.65 Å"}]}], "unpaired_electrons_tried_in_either_method": [0], "starts": {"HSE06": 1, "r²SCAN": 13}, "largest_force_ev_per_angstrom": 0.021, "relaxed_positions_of_atoms_that_moved_over_0.15_angstrom": {"O4": [4.34, 2.05, 8.17], "O27": [3.79, 1.78, 3.34], "O28": [4.18, 0.23, 5.87], "O29": [0.63, 9.39, 8.21], "O44": [3.39, 2.15, -0.09], "O49": [1.18, 4.4, 9.51], "O56": [1.68, 1.74, 8.53], "O63": [2.77, 10.44, 8.67], "Ta77": [3.36, 2.61, 1.71], "Ta81": [3.1, 1.0, 9.54], "Ta95": [4.32, 11.36, 7.75]}}]}